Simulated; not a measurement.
{"series": "W through sheets with one metal vacancy", "what_changes": "the sheet", "about": "These values are gathered from the members' own records, and the series may have further members that aren't given here. A pair of members is compared in the methods that have both. The methods disagree on it if two put it in opposite orders, each by more than any stated margin, and it's otherwise too close to tell if one is within that margin. Signs are counted likewise. A percentage is null where the mean size is within the margin. Agreement between methods doesn't show that they're right.", "quantities": [{"quantity": "the barrier for one neutral atom to pass through, from where it lands on the upper face (0 where it falls into the opening; a low one can hide a deep trap, as it leaves out the energy to get away), in eV", "methods_and_checks": ["Plane-wave PAW DFT in our DFT code, on a neutral, free-standing sheet. r²SCAN+rVV10 (in TaS₂ and NbS₂, rev-vdW-DF2) relaxed the minima and paths, which the learned potential PET-MAD-S 1.6 proposed, and the other functionals are single points at its structures. The barriers are unchecked, as we found no measured one for a metal's passage through a known opening. Against related measurements, mostly on supported sheets or bulk crystals, r²SCAN+rVV10 missed two of our marks. Taking a top under the free atom's energy plus 0.3 eV as passable, it gave 4 of 5 reported outcomes (3 of them inferred with DFT's help), but not the only one that was blocked, Au at bilayer silica. For K on graphene it gave a binding 46% (0.46 eV) stronger, and a height just over 7% lower, than those on graphite, against marks of 25% and 7%. It met our marks on 6 bond lengths in graphene's holes (1.2% off on average; 4 are EXAFS fits of N-doped carbon powders) and on adatoms' sites and magnetism (5 of 6 right, but not Co's site). The search can miss a lower path or minimum. A second one, with other random starts and twice the effort, moved 5 of 58 random cases' barriers by over 0.1 eV: one down by 0.4 eV (53%), and four up by 8 to 14%. Another learned potential led DFT to a barrier over 0.1 eV lower in 2 of 27 (by 4 to 5%), and to such a deeper minimum in 1 of 28 (by 7% of its binding). Cells about twice as large moved 10 barriers by 0.05 eV on average (1.5% of their mean, but 45% of the smallest), and their binding energies by up to 7%, though the cases that depend most on the k-mesh weren't among them. In 4 cases VASP, on the same structures, differed by up to 0.02 eV in the barrier (at most 8%) and up to 0.13 eV in the binding energy (29% of that one)."], "members": [{"member": "monolayer 1H-MoSe₂", "note": "From above the atom relaxes as far as it does from below, so no barrier was found on the way in. What holds it back is the depth of its minimum. Another drop stopped further out, at a height of 2.9 Å and 11.0 eV higher in r²SCAN+rVV10, and the hop in from there wasn't climbed. In r²SCAN+rVV10 the opening holds the atom 12.5 eV more tightly than the perfect sheet does, so getting away costs more than passing.", "r²SCAN+rVV10": 0.0}, {"member": "monolayer 1H-MoS₂", "note": "From above the atom relaxes as far as it does from below, so no barrier was found on the way in. What holds it back is the depth of its minimum. In r²SCAN+rVV10 the opening holds the atom 13.8 eV more tightly than the perfect sheet does, so getting away costs more than passing.", "r²SCAN+rVV10": 0.0}, {"member": "monolayer 1H-MoTe₂", "note": "A trap lies on the path, out of which the atom has to climb about 7.5 eV in r²SCAN+rVV10, more than the barrier from above. In r²SCAN+rVV10 the opening holds the atom 9.9 eV more tightly than the perfect sheet does, so getting away costs more than passing.", "r²SCAN+rVV10": 0.12, "HSE06+rVV10": 0.01, "rev-vdW-DF2": 0.25, "RPBE": 0.22}, {"member": "monolayer 1H-TaS₂", "note": "From above the atom relaxes as far as it does from below, so no barrier was found on the way in. What holds it back is the depth of its minimum. Another drop stopped further out, at a height of 2.1 Å and 6.1 eV higher in rev-vdW-DF2, and the hop in from there wasn't climbed. In rev-vdW-DF2 the opening holds the atom 7.2 eV more tightly than the perfect sheet does, so getting away costs more than passing.", "rev-vdW-DF2": 0.0}, {"member": "monolayer 1H-WSe₂", "note": "From above the atom relaxes as far as it does from below, so no barrier was found on the way in. What holds it back is the depth of its minimum. In r²SCAN+rVV10 the opening holds the atom 12.7 eV more tightly than the perfect sheet does, so getting away costs more than passing.", "r²SCAN+rVV10": 0.0}, {"member": "monolayer 1H-WS₂", "note": "From above the atom relaxes as far as it does from below, so no barrier was found on the way in. What holds it back is the depth of its minimum. In r²SCAN+rVV10 the opening holds the atom 13.8 eV more tightly than the perfect sheet does, so getting away costs more than passing.", "r²SCAN+rVV10": 0.0}, {"member": "monolayer 1T-PtSe₂", "note": "From above the atom relaxes as far as it does from below, so no barrier was found on the way in. What holds it back is the depth of its minimum. Another drop stopped further out, at a height of 0.5 Å and 4.0 eV higher in r²SCAN+rVV10, and the hop in from there wasn't climbed. The landing from below is another minimum, 2.7 eV higher in r²SCAN+rVV10, so no barrier is given from that side. From below, another drop stopped further out, at a height of -0.8 Å and 2.5 eV higher in r²SCAN+rVV10, and the hop in from there wasn't climbed. The finer k-mesh moved r²SCAN+rVV10's binding energy from 10.20 to 10.55 eV, so it probably depends on the cell's size too.", "r²SCAN+rVV10": 0.0}]}, {"quantity": "the atom's binding energy in the deepest minimum that was found at the opening with the sheet's atoms in their places, from the free atom (positive where it binds), in eV", "methods_and_checks": ["Plane-wave PAW DFT in our DFT code, on a neutral, free-standing sheet. r²SCAN+rVV10 (in TaS₂ and NbS₂, rev-vdW-DF2) relaxed the minima and paths, which the learned potential PET-MAD-S 1.6 proposed, and the other functionals are single points at its structures. The barriers are unchecked, as we found no measured one for a metal's passage through a known opening. Against related measurements, mostly on supported sheets or bulk crystals, r²SCAN+rVV10 missed two of our marks. Taking a top under the free atom's energy plus 0.3 eV as passable, it gave 4 of 5 reported outcomes (3 of them inferred with DFT's help), but not the only one that was blocked, Au at bilayer silica. For K on graphene it gave a binding 46% (0.46 eV) stronger, and a height just over 7% lower, than those on graphite, against marks of 25% and 7%. It met our marks on 6 bond lengths in graphene's holes (1.2% off on average; 4 are EXAFS fits of N-doped carbon powders) and on adatoms' sites and magnetism (5 of 6 right, but not Co's site). The search can miss a lower path or minimum. A second one, with other random starts and twice the effort, moved 5 of 58 random cases' barriers by over 0.1 eV: one down by 0.4 eV (53%), and four up by 8 to 14%. Another learned potential led DFT to a barrier over 0.1 eV lower in 2 of 27 (by 4 to 5%), and to such a deeper minimum in 1 of 28 (by 7% of its binding). Cells about twice as large moved 10 barriers by 0.05 eV on average (1.5% of their mean, but 45% of the smallest), and their binding energies by up to 7%, though the cases that depend most on the k-mesh weren't among them. In 4 cases VASP, on the same structures, differed by up to 0.02 eV in the barrier (at most 8%) and up to 0.13 eV in the binding energy (29% of that one)."], "members": [{"member": "monolayer 1H-MoSe₂", "r²SCAN+rVV10": 14.09, "HSE06+rVV10": 14.73, "rev-vdW-DF2": 14.26, "RPBE": 13.03}, {"member": "monolayer 1H-MoS₂", "r²SCAN+rVV10": 15.7, "HSE06+rVV10": 16.6, "rev-vdW-DF2": 15.73, "RPBE": 14.47}, {"member": "monolayer 1H-MoTe₂", "r²SCAN+rVV10": 11.58, "HSE06+rVV10": 11.95, "rev-vdW-DF2": 11.98, "RPBE": 10.82}, {"member": "monolayer 1H-TaS₂", "rev-vdW-DF2": 13.45, "r²SCAN+rVV10": 13.27, "RPBE": 12.36}, {"member": "monolayer 1H-WSe₂", "r²SCAN+rVV10": 13.92, "HSE06+rVV10": 14.68, "rev-vdW-DF2": 14.0, "RPBE": 12.79}, {"member": "monolayer 1H-WS₂", "r²SCAN+rVV10": 15.22, "HSE06+rVV10": 16.03, "rev-vdW-DF2": 15.32, "RPBE": 14.03}, {"member": "monolayer 1T-PtSe₂", "note": "The finer k-mesh moved r²SCAN+rVV10's binding energy from 10.20 to 10.55 eV, so it probably depends on the cell's size too.", "r²SCAN+rVV10": 10.55, "HSE06+rVV10": 10.84, "rev-vdW-DF2": 10.27, "RPBE": 9.25}], "agreement": {"margin": 0.1, "all methods": {"on_each_member's_sign": {"agree": 7, "disagree": 0}, "on_each_pair's_order": {"agree": 20, "disagree": 0, "too_close_to_tell": 1}}, "rev-vdW-DF2 against r²SCAN+rVV10": {"on_each_member's_sign": {"agree": 7, "disagree": 0}, "on_each_pair's_order": {"agree": 21, "disagree": 0}, "mean_difference": 0.0971, "mean_absolute_difference_as_percent_of_the_mean_size": 1.3, "mean_absolute_difference_in_changes_between_members_as_percent_of_their_mean_size": 10.3}, "RPBE against r²SCAN+rVV10": {"on_each_member's_sign": {"agree": 7, "disagree": 0}, "on_each_pair's_order": {"agree": 21, "disagree": 0}, "mean_difference": -1.08, "mean_absolute_difference_as_percent_of_the_mean_size": 8.0, "mean_absolute_difference_in_changes_between_members_as_percent_of_their_mean_size": 10.1}, "HSE06+rVV10 against r²SCAN+rVV10": {"on_each_member's_sign": {"agree": 6, "disagree": 0}, "on_each_pair's_order": {"agree": 14, "disagree": 0, "too_close_to_tell": 1}, "mean_difference": 0.628, "mean_absolute_difference_as_percent_of_the_mean_size": 4.7, "mean_absolute_difference_in_changes_between_members_as_percent_of_their_mean_size": 12.2}}}]}